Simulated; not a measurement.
{"formula": "BeSiN2", "space_group": "Pna2_1", "property": "point defect", "of": {"defect": "N vacancy", "site": ["N", "4a", 0.0791, 0.6221, 0.374]}, "method": {"name": "DD-RSH-CAM supercell at one k-point, with the atoms held where r²SCAN left them after a search in PBEsol, and corrected for its size", "program": "VASP 6.6.1, with our DFT code for the band gap and the permittivities, and pydefect 0.10.1 for the correction", "known_error": "Seven anion vacancies' levels were 0.2 eV from measured ones on average."}, "notes": ["The remaining notes are on the crystal's structure and ground state.", "The gap in r²SCAN is typically 20 to 30% too narrow, by our tests."], "structure": {"cell": {"a": 4.971, "b": 5.741, "c": 4.673}, "sites": [["Be", "4a", 0.083, 0.1253, 0], ["Si", "4a", 0.0851, 0.6251, -0.0003], ["N", "4a", 0.0847, 0.1281, 0.3795], ["N", "4a", 0.0791, 0.6221, 0.374]], "relaxed_in": "r²SCAN", "starting_structure": "a measured one from the Crystallography Open Database"}, "values": {"host_band_gap_eV": 7.51, "stable_charges": [3, 1, 0, -1, -2, -3], "transition_levels": [{"charges": "+3/+1", "above_valence_band_eV": 1.57, "below_conduction_band_eV": 5.93}, {"charges": "+1/0", "above_valence_band_eV": 5.13, "below_conduction_band_eV": 2.37}, {"charges": "0/-1", "above_valence_band_eV": 5.58, "below_conduction_band_eV": 1.93}, {"charges": "-1/-2", "above_valence_band_eV": 6.37, "below_conduction_band_eV": 1.14}, {"charges": "-2/-3", "above_valence_band_eV": 6.95, "below_conduction_band_eV": 0.55}]}, "ground_state": {"method": "r²SCAN", "program": "our DFT code", "energy_above_hull_meV_per_atom": 0, "magnetic_order": "none"}, "notes_on_the_results": {"notes": ["Charges from +3 to −3 were calculated, in a supercell of 128 atoms whose images lie 11.0 Å apart. There, at one mean-value k-point, away from Γ, VASP relaxed 20 defect structures with PBEsol, and then, with r²SCAN, the best at each charge that the defect held. A relaxation stops, often at its first step in the second functional, once it is predicted to gain under 4 meV more in the first or 8 meV in the second, and that gain is counted. One that runs out of steps may have up to 50 meV left. The size correction (after Kumagai and Oba) uses a static permittivity of 8.0 to 9.1 by axis. Of two sites it is on the one that is lowest at a charge of +3, by 0.26 eV in PBEsol. Its other charges were started only there, and on another site its levels may differ.", "VASP then ran DD-RSH-CAM on seven of the defect's structures and on the perfect cell, with the atoms held. Those are the states that were stable in r²SCAN or might become so, and the hybrid hasn't tested any other charge. The valence-band top is the perfect cell's highest level, moved by r²SCAN's step from its k-point to the true top, and the gap of 7.5 eV is DD-RSH-CAM's by our DFT code. DD-RSH-CAM's share of exact exchange falls from 100% at short range to 23% at long range, which is the inverse of the crystal's electronic permittivity, and is half way between at 0.3 Å.", "As the Fermi level rises through the gap, the defect's charge goes from +3 to +1, then 0, then −1, then −2, then −3. (+3/+1) lies 1.57 eV above the valence-band top and 5.93 eV below the conduction-band bottom. It takes more than one electron at once (negative U), and there the charge +2 lies 0.27 eV higher. (+1/0) lies 5.13 eV above the valence-band top and 2.37 eV below the conduction-band bottom. (0/−1) lies 5.58 eV above the valence-band top and 1.93 eV below the conduction-band bottom. (−1/−2) lies 6.37 eV above the valence-band top and 1.14 eV below the conduction-band bottom. (−2/−3) lies 6.95 eV above the valence-band top and 0.55 eV below the conduction-band bottom.", "Counting from the valence-band top, the study from r²SCAN's energies, in HSE06's gap of 6.5 eV, has (+3/+1) at 1.02 eV; (+1/0) at 4.57 eV; (0/−1) at 5.05 eV; (−1/−2) at 5.71 eV; (−2/−3) at 6.40 eV. That puts (+3/+1) 5.48 eV, (+1/0) 1.93 eV, (0/−1) 1.46 eV, (−1/−2) 0.79 eV and (−2/−3) 0.10 eV below HSE06's conduction-band bottom.", "At a charge of +3, its 2 nearest Si (at first 1.74 Å away) move by 0.4 to 0.8 Å outwards, and its 2 nearest Be (at first 1.77 Å away) move about 0.4 Å outwards. At a charge of +1, its 2 nearest Si (at first 1.74 Å away) move about 0.05 Å inwards, and its 2 nearest Be (at first 1.77 Å away) move about 0.3 Å outwards. At a charge of 0, with one unpaired electron and 35% of the atoms' spin on one Si, its 2 nearest Si (at first 1.74 Å away) move by up to 0.2 Å inwards, and its 2 nearest Be (at first 1.77 Å away) move about 0.15 Å outwards. At a charge of −1, its 2 nearest Si (at first 1.74 Å away) move by up to 0.4 Å inwards, and its 2 nearest Be (at first 1.77 Å away) move about 0.1 Å outwards. At a charge of −2, with one unpaired electron and 68% of the atoms' spin on two Be, one Si and one N, its 2 nearest Si (at first 1.74 Å away) move by up to 0.5 Å inwards, and its 2 nearest Be (at first 1.77 Å away) move about 0.05 Å outwards."]}, "run_times": {"this_property": ["Our DFT code, r²SCAN DFPT permittivity and Born charges with their ground state (16 atoms, 72 k-points, further k-points of its own for the field's response): 8 s on 16 vCPUs (AMD EPYC).", "Our DFT code, RPA@r²SCAN dielectric matrix at one q-point with its ground state (16 atoms, 4 k-points, 1,197 empty bands, 150 eV screening cutoff): 17 s on 16 vCPUs (AMD EPYC).", "Our DFT code, DD-RSH-CAM single point (16 atoms, 54 k-points): 20 s on 16 vCPUs (AMD EPYC).", "Our DFT code, DD-RSH-CAM's screened stand-in single point with band energies (16 atoms, 54 k-points, bands at 3 k-points): 33 s on 16 vCPUs (AMD EPYC).", "Our DFT code, r²SCAN single point (16 atoms, 72 k-points): 4 s on 4 vCPUs (AMD EPYC).", "Our DFT code, HSE06 single point with band energies (16 atoms, 54 k-points, bands at 3 k-points): 18 s on 16 vCPUs (AMD EPYC).", "Our DFT code, r²SCAN single point with band energies (16 atoms, 180 k-points, bands at 4 k-points): 16 s on 4 vCPUs (AMD EPYC).", "Our DFT code, r²SCAN DFPT Γ-point phonons, permittivity and Born charges with their ground state (16 atoms, 72 k-points, further k-points of its own for the field's response): 11 s on 16 vCPUs (AMD EPYC).", "pydefect, finite-size charge corrections, 29 runs: 2 to 3 s each on 4 vCPUs, summing to 64 s.", "Its runs, timed or not, include those on the perfect crystal, and the semilocal search for the defect's structures."]}}